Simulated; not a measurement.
{"formula": "Nb4N3", "space_group": "I4/mmm", "property": "lattice thermal conductivity", "of": {"temperature_K": 600}, "method": {"name": "the phonons' Boltzmann equation with three-phonon, four-phonon and isotope scattering but none by electrons, and wave-like tunnelling between branches, on forces from r²SCAN", "program": "The DFT code, phono3py 4.13 and FourPhonon 1.3, with our own scripts for the force constants", "known_error": "In our test on six metals, against the lattice's part in published calculations that have the electrons' scattering, three came within 15% and three were about 2 to 4 times too high, and four carbides and nitrides that we checked for their high values were 4 to 9 times too high."}, "notes": ["The conductivity is a mean over directions, for the perfect lattice as it is at 0 K, whether or not that survives to this temperature.", "The force constants were fitted to the forces in 98 randomly displaced supercells, without the long-range forces of Born charges, which need a gap.", "In r²SCAN the crystal has no gap, or one of under 0.1 eV. Heat that electrons carry, which is most of a good metal's, is left out, and so is their scattering of phonons. In our test, InAs, InSb and black phosphorus, whose calculated gaps are under 0.1 eV, came within 13% of their measured conductivities. Cu, TiC and θ-TaN came within 15% of the lattice's part in published calculations that have that scattering, but W was 4 times as high. Al was about 2 to 3.5 times as high as published even without it. TiN, HfN, TaC and NbC, which were checked for their high values, were 4 to 9 times as high as published lattice parts.", "The strongest bonds set the cubic forces' share, which says little of a loosely held atom.", "The carriers' medians are weighted by the heat that each mode carries, and that of the free path needn't be the product of the other two. These medians follow whichever modes still carry the heat, so more scattering can raise them.", "Branches are counted from the lowest at each wavevector.", "The phonons' mesh has 1,694 wavevectors, and a listed mode's share of the heat is that of all its equivalent wavevectors together. The modes nearest Γ also stand for the longer waves that the mesh misses, so their shares, and those of the lowest frequencies, depend on the mesh. The four-phonon rates are sampled at random, so the lifetime and share of a mode that is scattered mostly that way can be far off.", "Tunnelling between branches is in the conductivity, and is left out of the shares of the heat and of the medians. Tunnelling isn't calculated again for any figure in grains, with one isotope or without four-phonon scattering.", "The grains' walls are taken to scatter every phonon.", "The heat capacity and the diffusivity too are the vibrations' alone.", "The supercells' electrons are smeared by 0.2 eV, which weakens any anomaly that comes from the Fermi surface.", "Wavevectors q are in the reciprocal axes of the conventional cell."], "caution": "Some of these results are doubtful; see the notes after them.", "values": {"conductivity_W_per_m_K": 12, "conductivity_by_axis_W_per_m_K": {"a": 13, "b": 13, "c": 10}, "isotopically_pure_conductivity_W_per_m_K": 12, "conductivity_in_100_nm_grains_W_per_m_K": 10, "lattice_thermal_diffusivity_mm2_per_s": 3.7, "isochoric_heat_capacity_MJ_per_m3_K": 3.26, "heat_carriers": {"median_free_path_nm": 13, "median_speed_km_per_s": 2.6, "median_lifetime_ps": 5.9, "percent_of_heat_capacity_that_carries_half_the_heat": 7.6}, "frequency_below_which_heat_is_carried_cm-1": {"50%": 147, "90%": 511}, "percent_of_heat_by_frequency_cm-1": {"0 to 100": 27, "100 to 200": 44, "200 to 300": 14, "300 to 400": 0, "400 to 500": 5, "500 to 600": 10}, "percent_of_heat_by_branch": {"1": 19, "2": 17, "3": 9, "4": 4, "5": 4, "6": 2, "7 to 21": 45}, "modes_that_carry_the_most_heat": [{"branch": 3, "at": "q = (1/11, 0, 1/7)", "equivalent_wavevectors": 8, "frequency_cm-1": 67, "speed_km_per_s": 7.2, "lifetime_ps": 9.3, "percent_of_heat": 1.6}, {"branch": 3, "at": "q = (1/11, 0, 0)", "equivalent_wavevectors": 4, "frequency_cm-1": 59, "speed_km_per_s": 8.0, "lifetime_ps": 9.9, "percent_of_heat": 1.3}, {"branch": 2, "at": "q = (1/11, 0, 0)", "equivalent_wavevectors": 4, "frequency_cm-1": 28, "speed_km_per_s": 4.0, "lifetime_ps": 34, "percent_of_heat": 1.1}, {"branch": 1, "at": "q = (1/11, 0, 1/7)", "equivalent_wavevectors": 8, "frequency_cm-1": 34, "speed_km_per_s": 3.8, "lifetime_ps": 22, "percent_of_heat": 1.1}, {"branch": 3, "at": "q = (1/11, 1/11, 0)", "equivalent_wavevectors": 4, "frequency_cm-1": 76, "speed_km_per_s": 7.3, "lifetime_ps": 11, "percent_of_heat": 0.9}, {"branch": 1, "at": "q = (1/11, 0, 0)", "equivalent_wavevectors": 4, "frequency_cm-1": 24, "speed_km_per_s": 3.4, "lifetime_ps": 37, "percent_of_heat": 0.9}, {"branch": 1, "at": "q = (0, 0, 1/7)", "equivalent_wavevectors": 2, "frequency_cm-1": 20, "speed_km_per_s": 3.5, "lifetime_ps": 85, "percent_of_heat": 0.8}, {"branch": 2, "at": "q = (0, 0, 1/7)", "equivalent_wavevectors": 2, "frequency_cm-1": 20, "speed_km_per_s": 3.5, "lifetime_ps": 85, "percent_of_heat": 0.8}], "heat_capacity_weighted_anharmonic_linewidth_percent_of_frequency": 0.87, "cubic_forces_at_classical_thermal_displacements_percent_of_harmonic": 20, "four_phonon_percent_of_heat_carrying_phonons_scattering": 46, "tunnelling_percent_of_conductivity": 3}, "structure": {"cell": {"a": 4.397, "c": 8.61}, "sites": [["Nb", "4c", 0, 0.5, 0], ["Nb", "4e", 0, 0, 0.2596], ["N", "2a", 0, 0, 0], ["N", "4d", 0, 0.5, 0.25]], "relaxed_in": "r²SCAN", "starting_structure": "a calculated one from the Materials Project"}, "ground_state": {"method": "r²SCAN", "program": "dft", "energy_above_hull_meV_per_atom": 80, "magnetic_order": "none"}, "notes_on_the_results": {"notes": ["Its phonons live so long that scattering by electrons, which is left out, may well dominate. So the conductivity may be several times too high, and fall too fast with temperature.", "The conductivity would be 4% lower in the relaxation-time approximation.", "Our own correction for the longest sound waves, which phono3py's mesh samples poorly, gives 4% of the conductivity.", "No value is given without four-phonon scattering, since it came out over three times as high or unphysical, as can happen where a mode has almost no three-phonon decay on the mesh.", "A separate calculation of its harmonic spectrum, by frozen waves, found no imaginary mode at its own wavevectors."]}, "run_times": {"this_property": ["Drawing of randomly displaced supercells: 1 s on 4 vCPUs (Intel Xeon).", "r²SCAN single point, 98 runs: from 7 s (21 atoms, 60 k-points) to 40 s (35 atoms, 112 k-points) on 16 vCPUs (AMD EPYC), summing to 27 min.", "r²SCAN single point, 4 runs (21 atoms, 54 k-points): 28 to 30 s each on 4 vCPUs (AMD EPYC), summing to 1.9 min.", "phono3py and FourPhonon, phonon Boltzmann transport with three-phonon scattering and randomly sampled four-phonon processes, after a fit of force constants to given forces (7 atoms, 1,694 three-phonon q-points): 4.8 min on 16 vCPUs (AMD EPYC).", "Together these used 8.6 vCPU-hours."]}}